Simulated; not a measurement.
{"formula": "Ni2Ge", "space_group": "P-1", "property": "optical response and colour of a metal", "method": {"name": "r²SCAN", "program": "dft", "known_error": "In our tests on 21 metals, its reflectance near 633 nm missed the measured one by 4 percentage points in the median, but by 19 to 28 in copper, TiN and AuAl₂, and in an earlier test by 38 in VN."}, "notes": ["The spectrum is that of independent particles, without local fields or spin–orbit coupling. The free electrons' damping isn't calculated, but taken as 0.1 eV. The transitions between bands are smeared by 0.1 eV, and their lifetimes, which would smooth peaks and dips, are left out.", "A reflectance is a flat surface's at normal incidence, and the colour is that of its mirror reflection in daylight. They and ε are means over polarisations. The film is free-standing and has that mean ε, and the sunlight is AM1.5G. The sphere is far smaller than the wavelength, and a value for a range is a mean over photon energy.", "The lowest plasmon is taken as the first energy at which ε₁ rises through zero with an ε₂ under 2, or under 5 if that zero is sharp. The strongest peak of energy loss can lie far higher. Over 8 eV ε₁ often grazes zero, so the plasmon can be many eV wide, and another zero could have counted. Its energy hasn't been tested against measurement."], "caution": "The crystal's structure or ground state is in some doubt; see the notes after the results.", "structure": {"cell": {"a": 4.037, "b": 4.582, "c": 4.672, "alpha": 63.52, "beta": 76.05, "gamma": 64.76}, "sites": [["Ni", "2i", 0.0648, 0.2199, 0.2311], ["Ni", "2i", 0.3903, 0.6003, 0.2198], ["Ge", "2i", 0.2628, 0.1351, 0.7218]], "relaxed_in": "r²SCAN", "starting_structure": "a calculated one from the Alexandria database"}, "values": {"unscreened_plasma_energy_of_free_electrons_eV": 4.3, "least_unscreened_plasma_energy_over_polarisations_eV": 3.21, "polarisation_of_plasmon_and_onset": "in the direction in which the crystal conducts best", "lowest_plasmon_eV": 19.22, "interband_onset_eV": null, "reflectance_percent": {"450 nm": 45, "550 nm": 51, "633 nm": 55, "650 nm": 56}, "permittivity_at_633_nm": {"ε1": -3.2, "ε2": 17}, "interband_ε2": {"0.5 eV": 56, "0.75 eV": 51, "1 eV": 40, "1.25 eV": 33, "1.5 eV": 26, "2 eV": 16, "3 eV": 12, "5 eV": 12}, "plasmonic_quality_−ε1/ε2_at_633_nm": 0.19, "colour_CIELAB": {"L*": 77, "a*": 2, "b*": 7, "C*": 7}, "sunlight_absorbed_by_an_opaque_piece_percent": 41, "daylight_through_a_10_nm_film_percent": 29, "width_of_hyperbolic_range_eV": 0.0, "absorption_of_a_small_sphere_in_water_um2_per_um3": {"400 to 700 nm": 18, "700 to 1350 nm": 5.0}, "mean_interband_ε2_from_800_to_2500_nm": 41}, "ground_state": {"method": "r²SCAN", "program": "dft", "energy_above_hull_meV_per_atom": 94, "magnetic_order": "none"}, "notes_on_the_results": {"notes": ["The free electrons' plasma energy is 4.30 eV (5.1 at 3° from a, 4.4 at 29° from b and 3.2 nearly perpendicular to the ab plane). The plasmon is given for light polarised in the direction in which the crystal conducts best. That polarisation's ε₁ first rises through zero at 2.55 eV, but with an ε₂ of 12 that is too damped to count as a plasmon. The lowest zero that is sharp, or has little loss, is the plasmon at 19.22 eV.", "Up to 8 eV, the mean ε₂ of the transitions between bands has a local peak of 13 at 5.4 eV. For light polarised in the direction in which the crystal conducts best, the ε₂ of the transitions between bands is already over 1 at 0.3 eV, the lowest energy that is looked at, so no onset is given. A clear window, in which it stays under 1 just above the plasmon, is looked for only where the plasmon lies under 5 eV.", "At 633 nm, depending on the polarisation, the reflectance runs from 54 to 56%, a contrast of 2 points.", "The absorption of a small sphere of it in water has no strong, clear peak between 0.5 and 5 eV, but rises to 38 μm² per μm³ by 5 eV. The sphere's plasmon needs ε₁ near −3.5 and a small ε₂.", "From 0.37 eV to 1.13 eV, ε₁ is negative for one polarisation and positive for another, and that is the widest of several such stretches. But to count as hyperbolic it has to be larger in size than ε₂ in both, and no such range is 0.05 eV wide. Within that stretch it comes nearest at 0.57 eV, where ε is −61 + 70i at 9° from a and 20 + 64i at 39° from c.", "The remaining notes are on the crystal's structure and ground state.", "Another structure of this formula, one from the Materials Project in space group Pnma, lies 92 meV per atom below the crystal."]}, "run_times": {"this_property": ["r²SCAN single point with independent-particle optics (6 atoms, 960 k-points, 96 bands, k·p interpolation between the k-points): 65 s on 16 vCPUs (Intel Xeon)."]}}